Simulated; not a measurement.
{"formula": "La8Sn3Sb3", "space_group": "C2", "property": "Mössbauer parameters", "of": {"nucleus": "119Sn"}, "method": {"name": "r²SCAN+rVV10", "program": "dft", "known_error": "In our tests its isomer shifts missed 27 measured ones by 0.12 mm/s on average, and its splittings were typically a quarter off, and too large for tin(II)."}, "notes": ["The parameters are for atoms at rest. Velocities are for the γ ray of 23.87 keV. The splitting has the sign of eQVzz, for the excited level's tabulated quadrupole moment Q of −132 mb (Stone, IAEA, INDC(NDS)-0833, 2021). A site's number counts its element's sites in the structure's order.", "The hyperfine field rests on the calculated magnetic order, leaves out its orbital and dipolar parts, and isn't given as a value. At Sb in Pd₂MnSb it was 15% too large (Phys. Rev. C 13, OSTI 7362589).", "The isomer shift is against CaSnO₃ or SnO₂, from the density at the nucleus by a straight line that is fitted to the measured shifts of 27 sites. How well it ranks similar crystals hasn't been tested.", "Spin–orbit coupling is left out, which can move the gradients at and beside Sn and Sb. In our tests it moved some heavy elements' by next to nothing, and Bi's in Bi₂Se₃ by over half.", "The gradients are those of the magnetic state, whose order, uneven filling of the orbitals or slight distortion can give a site a gradient or an asymmetry that the structure's symmetry forbids."], "caution": "The crystal's structure or ground state is in some doubt; see the notes after the results.", "structure": {"cell": {"a": 13.771, "b": 9.737, "c": 9.725, "beta": 134.95}, "sites": [["La", "4c", 0.0696, 0, 0.7502], ["La", "4c", 0.0714, 0.3582, 0.8912], ["La", "4c", 0.1786, 0.7497, 0.2494], ["La", "4c", 0.1789, 0.6105, 0.6092], ["Sn", "2a", 0, 0.0552, 0], ["Sn", "4c", 0.1246, 0.6793, 0.8753], ["Sb", "2b", 0, 0.3038, 0.5], ["Sb", "4c", 0.2492, 0.4297, 0.3744]], "relaxed_in": "r²SCAN+rVV10", "starting_structure": "a guess, made by putting other elements into another crystal's structure, and relaxing or resizing it with learned potentials"}, "values": {"sites": {"Sn1": {"isomer_shift_mm_per_s": 1.91, "quadrupole_splitting_mm_per_s": -0.4, "Vzz_1e21_V_per_m2": 4.7, "asymmetry": 0.3, "Vzz_axis": "along b", "contact_hyperfine_field_T": null}, "Sn2": {"isomer_shift_mm_per_s": 1.9, "quadrupole_splitting_mm_per_s": -0.34, "Vzz_1e21_V_per_m2": 4.03, "asymmetry": 0.17, "Vzz_axis": "at 79° to its shortest bond (to La)", "contact_hyperfine_field_T": null}}, "mean_isomer_shift_mm_per_s": 1.91}, "ground_state": {"method": "r²SCAN+rVV10", "program": "dft", "energy_above_hull_meV_per_atom": 1, "magnetic_order": "ferromagnetic", "kind_of_order_is_decided_in_this_method": false}, "notes_on_the_results": {"notes": ["At Sn1 the calculation gives a contact hyperfine field of −3.6 T, counted as positive along the crystal's net spin moment.", "At Sn2 the calculation gives a contact hyperfine field of −3.5 T, counted as positive along the crystal's net spin moment.", "By Löwdin's projections, Sn1's valence shell holds 1.38 s and 3.16 p electrons, of which the p orbital along the axis of Vzz holds 1.05 electrons, and the two across it 1.05 each on average; Sn2's valence shell holds 1.38 s and 3.18 p electrons, of which the p orbital along the axis of Vzz holds 1.06 electrons, and the two across it 1.06 each on average. These counts move charge from anions to cations, so they compare only between sites with like neighbours, and to about 0.03 electron. In our tests an imbalance of under 0.2 electron followed the gradient poorly. In a few test crystals an s electron was worth about +3.6 mm/s of shift, and a p electron −0.4.", "The remaining notes are on the crystal's structure and ground state.", "The magnetic order is undecided, since the lowest states are too close to rank with confidence. DFT often gives a metal weak moments that the real one lacks, so this one's may not be real."]}, "run_times": {"this_property": ["r²SCAN+rVV10 single point with electric field gradients, 2 runs (14 atoms, spin-polarised): 2.3 min (192 k-points) and 4.4 min (448 k-points) on 16 vCPUs (AMD EPYC).", "r²SCAN+rVV10 single point (14 atoms, 192 k-points, spin-polarised): 2.8 min on 16 vCPUs (AMD EPYC).", "Together these used 2.5 vCPU-hours."]}}